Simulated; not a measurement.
{"formula": "Cu2HgGeSeS3", "space_group": "Cm", "property": "point defect", "of": {"defect": "Ge vacancy"}, "method": {"name": "HSE06 supercell at one k-point, with the atoms held where r²SCAN left them after a search in PBEsol, and corrected for its size", "program": "VASP 6.6.1, with our DFT code for the band gap and the permittivities, and pydefect 0.10.1 for the correction"}, "notes": ["Charges from +2 to −4 were calculated, in a supercell of 48 atoms whose images lie 10.3 Å apart. There, at one mean-value k-point, away from Γ, VASP relaxed 49 defect structures with PBEsol, and then, with r²SCAN, the best at each charge that the defect held. A relaxation stops, often at its first step in the second functional, once it is predicted to gain under 4 meV more in the first or 8 meV in the second, and that gain is counted. One that runs out of steps may have up to 50 meV left. The size correction (after Kumagai and Oba) uses a static permittivity of 12.9 to 16.3 by axis, from our DFT code's perturbation theory with r²SCAN. That functional gives this crystal a direct gap of only 0.24 eV, so the permittivity is a rough one, from a coarse k-mesh that avoids the points of high symmetry.", "VASP then ran HSE06 on seven of the defect's structures and on the perfect cell, with the atoms held. Those are the states that were stable in r²SCAN or might become so, and the hybrid hasn't tested any other charge. The valence-band top is the perfect cell's highest level, moved by r²SCAN's step from its k-point to the true top, and the gap of 0.9 eV is HSE06's by our DFT code. These values leave out spin–orbit coupling, which hardly changes the ground state's gap.", "The remaining notes are on the crystal's structure and ground state.", "r²SCAN puts Cu's and Ag's filled d levels too high, so such a compound's gap is typically 0.6 to 1.1 eV too narrow, and can close."], "caution": "Some of these results are doubtful; see the notes after them.", "structure": {"cell": {"a": 7.894, "b": 7.877, "c": 6.596, "beta": 126.21}, "sites": [["Cu", "4b", 0, 0.2351, 0], ["Hg", "2a", 0.4911, 0, 0.4839], ["Ge", "2a", 0.9815, 0, 0.4806], ["Se", "2a", 0.3548, 0, 0.7649], ["S", "2a", 0.8938, 0, 0.7505], ["S", "4b", 0.3546, 0.2751, 0.2156]], "relaxed_in": "r²SCAN", "starting_structure": "a calculated one from the Open Quantum Materials Database"}, "values": {"host_band_gap_eV": 0.94}, "ground_state": {"method": "r²SCAN", "program": "our DFT code", "energy_above_hull_meV_per_atom": 24, "magnetic_order": "none"}, "notes_on_the_results": {"notes": ["The study in r²SCAN has these doubts. The closed shell at a charge of 0 came out unstable beside a stable open one, from whose structure it wasn't started. So a lower form or spin of it may have been missed, and its energy and levels aren't settled. That charge may be the lowest in mid-gap, so the energy there isn't settled. The hybrid ran only on its structures, so a level beside a charge of 0 isn't settled here either.", "As the Fermi level rises through the gap, the defect's charge seems to go from +2 to +1, then −1, then −2. (+2/+1) lies 0.35 eV above the valence-band top and 0.59 eV below the conduction-band bottom. (+1/−1) isn't settled, and came out 0.61 eV above the valence-band top and 0.33 eV below the conduction-band bottom. It takes more than one electron at once (negative U), and there the charge 0 lies 0.11 eV higher. (−1/−2) lies 0.82 eV above the valence-band top and 0.13 eV below the conduction-band bottom.", "Counting from the valence-band top, the study from r²SCAN's energies, in the same gap, has (+2/−1) at 0.39 eV; (−1/−2) at 0.94 eV. Not all of that study's levels are settled.", "At a charge of −2, one Se atom nearby moves 3.0 Å, into the empty site, and then has 3 S at 2.40 to 2.57 Å. At a charge of −1, with one unpaired electron and 55% of the atoms' spin on three S and one Se, one Se atom nearby moves 2.7 Å, into the empty site, and then has 3 S at 2.36 to 2.52 Å. At a charge of +1, with one unpaired electron and 60% of the atoms' spin on one Se and one S, one S atom nearby moves 2.2 Å, into the empty site, and then has 2 S at 2.08 to 2.11 Å. At a charge of +2, one S atom nearby moves 2.3 Å, into the empty site, and then has 2 S at 2.08 to 2.11 Å and 1 Se at 2.57 Å.", "At a charge of −2 or above, the vacancy's holes can bond the anions around it in many ways. So further starting structures brought those anions together, or moved one towards the empty site. The most promising new structures, if any, were also relaxed in r²SCAN, and count where it finds them clearly lower. A still lower one isn't ruled out. That near the conduction-band bottom, and at so high a charge, (−1/−2) may not lie in the gap at all, given the error of the correction for the cell's size.", "At a charge of −2 and −1 it has in effect become Se on Ge's site beside a vacancy of Se. At a charge of +2 it has in effect become S on Ge's site beside a vacancy of S. No barrier to that change was calculated, so a plain vacancy may persist, with other levels. Only the nearest neighbours are listed, so longer bonds may be left out."], "on_the_method": {"known_error": "This sort of defect wasn't checked systematically, but donors' levels deeper than 0.1 eV were 0.3 eV from measured ones on average, and anion vacancies' 0.5 eV."}}, "run_times": {"this_property": ["Our DFT code, r²SCAN single point (8 atoms, 60 k-points): 10 s on 4 vCPUs (AMD EPYC).", "Our DFT code, HSE06 single point with band energies, 2 runs (8 atoms, 100 k-points): 84 s (bands at 3 k-points) and 1.8 min (bands at 5 k-points) on 16 vCPUs (AMD EPYC).", "Our DFT code, HSE06 single point (8 atoms, 100 k-points): 56 s on 16 vCPUs (AMD EPYC).", "Our DFT code, r²SCAN single point with band energies (8 atoms, 128 k-points, bands at 4 k-points): 15 s on 4 vCPUs (AMD EPYC).", "Our DFT code, r²SCAN DFPT permittivity and Born charges with their ground state (8 atoms, 60 k-points): 2.8 min on 16 vCPUs (AMD EPYC).", "Our DFT code, r²SCAN DFPT Γ-point phonons with their ground state (8 atoms, 60 k-points): 13 min on 16 vCPUs (AMD EPYC).", "pydefect, finite-size charge corrections, 53 runs: 2 to 4 s each on 4 vCPUs, summing to 2.1 min.", "Its runs, timed or not, include those on the perfect crystal, and the semilocal search for the defect's structures."]}}